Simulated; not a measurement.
{"series": "an interstitial at one place by the interface (at atom O236) in a stack of HfO₂/SiO₂ on Si(001) (model 2), by its element", "what_changes": "its element", "about": "These values are gathered from the members' own records, and the series may have further members that aren't given here. A pair of members is compared in the methods that have both. The methods disagree on it if two put it in opposite orders, each by more than any stated margin, and it's otherwise too close to tell if one is within that margin. Signs are counted likewise. A percentage is null where the mean size is within the margin. Agreement between methods doesn't show that they're right.", "quantities": [{"quantity": "the formation energy of charge −1, in eV, with atoms exchanged with their elements and the Fermi level at the valence edge of Si", "methods_and_checks": ["Plane-wave PAW DFT, with waves that fade out about a cutoff of 510 eV and end at 561, the one k-point (¼, ¼, ¼) and 0.01 eV of Gaussian smearing. The meta-GGA r²SCAN and the screened hybrid HSE06 each relaxed all the atoms, at a fixed lattice. Each cell is a periodic stack of 200 to 350 atoms or so, and a charge's images are corrected for in a model of layered dielectrics. Each charge has the lowest form that a search found near that site with the charge kept at the defect. Where a level lies outside the stack's gap, one of its charges is only metastable, and may lie several eV over a form that gives its carrier to the bands. A layer's band edges are calculated apart, in the same functional on a k-mesh, and lined up by the potential at its inner atoms. They are the bulk material's, and lack a thin layer's confinement, though a monolayer's are those of the lone sheet. A crystal's have r²SCAN's shift from spin–orbit coupling, which nothing else has, and a glass's lie in the tails of its bands. Against 10 measured levels of dangling bonds at Si and SiC under SiO₂, HSE06 was 0.58 eV off on average (28% of the gap). That failed our check, as it did no better between like cases than predicting no change. On Si its +1/0 levels were on average 0.31 eV too low (28%), and its 0/−1 levels 0.13 eV too high (12%). On SiC those of a C adatom over a second-layer C, which may not be the measured centre, were 2.01 eV too high (62%). Against 46 measured levels of main-group defects in bulk crystals, placed in the middle of such stacks' channels, HSE06 gave a value for 43, and was 0.13 eV off on average (7% of the gap). That missed our marks, but beat predicting no change between like cases. Against 24 measured levels of transition metals placed likewise, HSE06 was 0.18 eV off on average (13% of the gap). That passed our check. Against 9 measured levels in insulators, which are less surely assigned, HSE06 gave a value for 7, and was 0.54 eV off on average (8% of the insulator's calculated gap), mostly too low. That missed our marks, but beat predicting no change between like cases. Against 36 measured valence offsets at insulators, HSE06 was 0.73 eV off on average (36% of their size), mostly too low. That missed our marks, but beat predicting no change between like cases. HSE06's isotropic hyperfine couplings were a median of 22% from 9 measured ones. That missed our marks, but beat predicting no change between like cases. On HfO₂/SiO₂ on Si(001) (model 2): The disorder of so small a cell leaves a built-in field of about 0.6 V/nm in the film, in HSE06, which shifts its levels with depth."], "members": [{"member": "interstitial B, 0.0 Å into the amorphous HfO₂ from interface 3, the second interface of SiO₂ with HfO₂ (started beside O236)", "note": "In HSE06 the search found a lower electronic state for charge −1, whose energy is given without a relaxation of its own. In r²SCAN the search found a lower electronic state for charge −1, whose energy is given without a relaxation of its own. In HSE06 these atoms have left their sites in the clean stack, by up to 2.1 Å: in charge +3, Si130; in charge +1, Si130 and O189. The energies and levels of such a charge include that rearrangement. In charge −1 the atoms ended in different forms in HSE06 and r²SCAN, so part of their difference is one of structure. In HSE06's charge +1 the added atom has pushed one of the stack's own over 2 Å away. The place given is the added atom's, and the trap may lie several Å from it. In HSE06 a small part of charge −1 lies in the stack's own bands. A cell of twice the area moves HSE06's energy of charge +3 by +0.35 eV, +2 by +0.17 eV and +1 by +0.49 eV, so the values aren't converged to better than that. In HSE06 charge −1 has a partly filled orbital.", "HSE06": 4.94, "HISS": 5.26, "r²SCAN": 4.77}, {"member": "interstitial C, 0.0 Å into the amorphous SiO₂ from interface 3, the second interface of SiO₂ with HfO₂ (started beside O236)", "note": "In HSE06 these atoms have left their sites in the clean stack, by up to 1.6 Å: in charge +2, +1, 0 and −1, O236. The energies and levels of such a charge include that rearrangement. A cell of twice the area moves HSE06's energy of charge +2 by +0.26 eV and +1 by +0.21 eV, so the values aren't converged to better than that.", "HSE06": 5.12, "HISS": 5.37, "r²SCAN": 4.77}, {"member": "interstitial Cl, 1.5 Å into the amorphous SiO₂ from interface 3, the second interface of SiO₂ with HfO₂ (started beside O236)", "note": "In HSE06's charge +1 and 0 the defect's rebonding has left Si12 short of a bond, about 5 Å away and 1.9 Å into the Si from interface 4, the lower (001) face of Si under SiO₂. In charge 0 an unpaired electron is centred there. A carrier on such an atom counts as staying at the defect, but the place given and the model of the images don't follow it there. A cell of twice the area moves HSE06's energy of charge +1 by +0.22 eV, so the values aren't converged to better than that.", "HSE06": 0.19, "HISS": 0.29, "r²SCAN": -0.48}, {"member": "interstitial F, 0.2 Å into the amorphous SiO₂ from interface 3, the second interface of SiO₂ with HfO₂ (started beside O236)", "HSE06": -2.76, "HISS": -2.81, "r²SCAN": -3.28}, {"member": "interstitial H, 0.9 Å into the amorphous SiO₂ from interface 3, the second interface of SiO₂ with HfO₂ (started beside O236)", "HSE06": 1.75, "HISS": 2.01, "r²SCAN": 1.37}, {"member": "interstitial N, 1.6 Å into the amorphous SiO₂ from interface 3, the second interface of SiO₂ with HfO₂ (started beside O236)", "HSE06": 3.23, "HISS": 3.47, "r²SCAN": 2.83}], "agreement": {"margin": 0.05, "all methods": {"on_each_member's_sign": {"agree": 5, "disagree": 1}, "on_each_pair's_order": {"agree": 14, "disagree": 0, "too_close_to_tell": 1}}, "HISS against HSE06": {"on_each_member's_sign": {"agree": 6, "disagree": 0}, "on_each_pair's_order": {"agree": 15, "disagree": 0}, "mean_difference": 0.187, "mean_absolute_difference_as_percent_of_the_mean_size": 6.8, "mean_absolute_difference_in_changes_between_members_as_percent_of_their_mean_size": 4.2}, "r²SCAN against HSE06": {"on_each_member's_sign": {"agree": 5, "disagree": 1}, "on_each_pair's_order": {"agree": 14, "disagree": 0, "too_close_to_tell": 1}, "mean_difference": -0.415, "mean_absolute_difference_as_percent_of_the_mean_size": 13.8, "mean_absolute_difference_in_changes_between_members_as_percent_of_their_mean_size": 5.5}}}, {"quantity": "the formation energy of charge 0, in eV, with atoms exchanged with their elements", "methods_and_checks": ["Plane-wave PAW DFT, with waves that fade out about a cutoff of 510 eV and end at 561, the one k-point (¼, ¼, ¼) and 0.01 eV of Gaussian smearing. The meta-GGA r²SCAN and the screened hybrid HSE06 each relaxed all the atoms, at a fixed lattice. Each cell is a periodic stack of 200 to 350 atoms or so, and a charge's images are corrected for in a model of layered dielectrics. Each charge has the lowest form that a search found near that site with the charge kept at the defect. Where a level lies outside the stack's gap, one of its charges is only metastable, and may lie several eV over a form that gives its carrier to the bands. A layer's band edges are calculated apart, in the same functional on a k-mesh, and lined up by the potential at its inner atoms. They are the bulk material's, and lack a thin layer's confinement, though a monolayer's are those of the lone sheet. A crystal's have r²SCAN's shift from spin–orbit coupling, which nothing else has, and a glass's lie in the tails of its bands. Against 10 measured levels of dangling bonds at Si and SiC under SiO₂, HSE06 was 0.58 eV off on average (28% of the gap). That failed our check, as it did no better between like cases than predicting no change. On Si its +1/0 levels were on average 0.31 eV too low (28%), and its 0/−1 levels 0.13 eV too high (12%). On SiC those of a C adatom over a second-layer C, which may not be the measured centre, were 2.01 eV too high (62%). Against 46 measured levels of main-group defects in bulk crystals, placed in the middle of such stacks' channels, HSE06 gave a value for 43, and was 0.13 eV off on average (7% of the gap). That missed our marks, but beat predicting no change between like cases. Against 24 measured levels of transition metals placed likewise, HSE06 was 0.18 eV off on average (13% of the gap). That passed our check. Against 9 measured levels in insulators, which are less surely assigned, HSE06 gave a value for 7, and was 0.54 eV off on average (8% of the insulator's calculated gap), mostly too low. That missed our marks, but beat predicting no change between like cases. Against 36 measured valence offsets at insulators, HSE06 was 0.73 eV off on average (36% of their size), mostly too low. That missed our marks, but beat predicting no change between like cases. HSE06's isotropic hyperfine couplings were a median of 22% from 9 measured ones. That missed our marks, but beat predicting no change between like cases. On HfO₂/SiO₂ on Si(001) (model 2): The disorder of so small a cell leaves a built-in field of about 0.6 V/nm in the film, in HSE06, which shifts its levels with depth."], "members": [{"member": "interstitial B, 0.0 Å into the amorphous SiO₂ from interface 3, the second interface of SiO₂ with HfO₂ (started beside O236)", "note": "In HSE06 the search found a lower electronic state for charge −1, whose energy is given without a relaxation of its own. In r²SCAN the search found a lower electronic state for charge −1, whose energy is given without a relaxation of its own. In HSE06 these atoms have left their sites in the clean stack, by up to 2.1 Å: in charge +3, Si130; in charge +1, Si130 and O189. The energies and levels of such a charge include that rearrangement. In charge −1 the atoms ended in different forms in HSE06 and r²SCAN, so part of their difference is one of structure. In HSE06's charge +1 the added atom has pushed one of the stack's own over 2 Å away. The place given is the added atom's, and the trap may lie several Å from it. In HSE06 a small part of charge −1 lies in the stack's own bands. A cell of twice the area moves HSE06's energy of charge +3 by +0.35 eV, +2 by +0.17 eV and +1 by +0.49 eV, so the values aren't converged to better than that. In HSE06 charge −1 has a partly filled orbital.", "HSE06": 3.4, "HISS": 3.41, "r²SCAN": 3.29}, {"member": "interstitial C, 0.1 Å into the amorphous SiO₂ from interface 3, the second interface of SiO₂ with HfO₂ (started beside O236)", "note": "In HSE06 these atoms have left their sites in the clean stack, by up to 1.6 Å: in charge +2, +1, 0 and −1, O236. The energies and levels of such a charge include that rearrangement. A cell of twice the area moves HSE06's energy of charge +2 by +0.26 eV and +1 by +0.21 eV, so the values aren't converged to better than that.", "HSE06": 3.99, "HISS": 4.05, "r²SCAN": 3.99}, {"member": "interstitial Cl, 1.7 Å into the amorphous SiO₂ from interface 4, the lower (001) face of Si under SiO₂ (started beside O236)", "note": "In HSE06's charge +1 and 0 the defect's rebonding has left Si12 short of a bond, about 5 Å away and 1.9 Å into the Si from interface 4, the lower (001) face of Si under SiO₂. In charge 0 an unpaired electron is centred there. A carrier on such an atom counts as staying at the defect, but the place given and the model of the images don't follow it there. A cell of twice the area moves HSE06's energy of charge +1 by +0.22 eV, so the values aren't converged to better than that.", "HSE06": -0.61, "HISS": -0.67, "r²SCAN": -0.91}, {"member": "interstitial H, 0.6 Å into the Si from interface 4, the lower (001) face of Si under SiO₂ (started beside O236)", "HSE06": 1.53, "HISS": 1.62, "r²SCAN": 1.43}, {"member": "interstitial N, 0.3 Å into the amorphous SiO₂ from interface 3, the second interface of SiO₂ with HfO₂ (started beside O236)", "HSE06": 3.36, "HISS": 3.39, "r²SCAN": 3.22}], "agreement": {"margin": 0.05, "all methods": {"on_each_member's_sign": {"agree": 5, "disagree": 0}, "on_each_pair's_order": {"agree": 9, "disagree": 0, "too_close_to_tell": 1}}, "HISS against HSE06": {"on_each_member's_sign": {"agree": 5, "disagree": 0}, "on_each_pair's_order": {"agree": 9, "disagree": 0, "too_close_to_tell": 1}, "mean_difference": 0.026, "mean_absolute_difference_as_percent_of_the_mean_size": 1.9, "mean_absolute_difference_in_changes_between_members_as_percent_of_their_mean_size": 3.2}, "r²SCAN against HSE06": {"on_each_member's_sign": {"agree": 5, "disagree": 0}, "on_each_pair's_order": {"agree": 9, "disagree": 0, "too_close_to_tell": 1}, "mean_difference": -0.13, "mean_absolute_difference_as_percent_of_the_mean_size": 5.0, "mean_absolute_difference_in_changes_between_members_as_percent_of_their_mean_size": 5.8}}}, {"quantity": "the formation energy of charge +1, in eV, with atoms exchanged with their elements and the Fermi level at the valence edge of Si", "methods_and_checks": ["Plane-wave PAW DFT, with waves that fade out about a cutoff of 510 eV and end at 561, the one k-point (¼, ¼, ¼) and 0.01 eV of Gaussian smearing. The meta-GGA r²SCAN and the screened hybrid HSE06 each relaxed all the atoms, at a fixed lattice. Each cell is a periodic stack of 200 to 350 atoms or so, and a charge's images are corrected for in a model of layered dielectrics. Each charge has the lowest form that a search found near that site with the charge kept at the defect. Where a level lies outside the stack's gap, one of its charges is only metastable, and may lie several eV over a form that gives its carrier to the bands. A layer's band edges are calculated apart, in the same functional on a k-mesh, and lined up by the potential at its inner atoms. They are the bulk material's, and lack a thin layer's confinement, though a monolayer's are those of the lone sheet. A crystal's have r²SCAN's shift from spin–orbit coupling, which nothing else has, and a glass's lie in the tails of its bands. Against 10 measured levels of dangling bonds at Si and SiC under SiO₂, HSE06 was 0.58 eV off on average (28% of the gap). That failed our check, as it did no better between like cases than predicting no change. On Si its +1/0 levels were on average 0.31 eV too low (28%), and its 0/−1 levels 0.13 eV too high (12%). On SiC those of a C adatom over a second-layer C, which may not be the measured centre, were 2.01 eV too high (62%). Against 46 measured levels of main-group defects in bulk crystals, placed in the middle of such stacks' channels, HSE06 gave a value for 43, and was 0.13 eV off on average (7% of the gap). That missed our marks, but beat predicting no change between like cases. Against 24 measured levels of transition metals placed likewise, HSE06 was 0.18 eV off on average (13% of the gap). That passed our check. Against 9 measured levels in insulators, which are less surely assigned, HSE06 gave a value for 7, and was 0.54 eV off on average (8% of the insulator's calculated gap), mostly too low. That missed our marks, but beat predicting no change between like cases. Against 36 measured valence offsets at insulators, HSE06 was 0.73 eV off on average (36% of their size), mostly too low. That missed our marks, but beat predicting no change between like cases. HSE06's isotropic hyperfine couplings were a median of 22% from 9 measured ones. That missed our marks, but beat predicting no change between like cases. On HfO₂/SiO₂ on Si(001) (model 2): The disorder of so small a cell leaves a built-in field of about 0.6 V/nm in the film, in HSE06, which shifts its levels with depth."], "members": [{"member": "interstitial B, 1.3 Å into the amorphous SiO₂ from interface 3, the second interface of SiO₂ with HfO₂ (started beside O236)", "note": "In HSE06 the search found a lower electronic state for charge −1, whose energy is given without a relaxation of its own. In r²SCAN the search found a lower electronic state for charge −1, whose energy is given without a relaxation of its own. In HSE06 these atoms have left their sites in the clean stack, by up to 2.1 Å: in charge +3, Si130; in charge +1, Si130 and O189. The energies and levels of such a charge include that rearrangement. In charge −1 the atoms ended in different forms in HSE06 and r²SCAN, so part of their difference is one of structure. In HSE06's charge +1 the added atom has pushed one of the stack's own over 2 Å away. The place given is the added atom's, and the trap may lie several Å from it. In HSE06 a small part of charge −1 lies in the stack's own bands. A cell of twice the area moves HSE06's energy of charge +3 by +0.35 eV, +2 by +0.17 eV and +1 by +0.49 eV, so the values aren't converged to better than that. In HSE06 charge −1 has a partly filled orbital.", "HSE06": 0.01, "HISS": -0.13, "r²SCAN": 0.4}, {"member": "interstitial C, 0.9 Å into the amorphous SiO₂ from interface 3, the second interface of SiO₂ with HfO₂ (started beside O236)", "note": "In HSE06 these atoms have left their sites in the clean stack, by up to 1.6 Å: in charge +2, +1, 0 and −1, O236. The energies and levels of such a charge include that rearrangement. A cell of twice the area moves HSE06's energy of charge +2 by +0.26 eV and +1 by +0.21 eV, so the values aren't converged to better than that.", "HSE06": 3.45, "HISS": 3.32, "r²SCAN": 3.8}, {"member": "interstitial Cl, 1.7 Å into the amorphous SiO₂ from interface 4, the lower (001) face of Si under SiO₂ (started beside O236)", "note": "In HSE06's charge +1 and 0 the defect's rebonding has left Si12 short of a bond, about 5 Å away and 1.9 Å into the Si from interface 4, the lower (001) face of Si under SiO₂. In charge 0 an unpaired electron is centred there. A carrier on such an atom counts as staying at the defect, but the place given and the model of the images don't follow it there. A cell of twice the area moves HSE06's energy of charge +1 by +0.22 eV, so the values aren't converged to better than that.", "HSE06": -0.87, "HISS": -1.0, "r²SCAN": -1.01}, {"member": "interstitial Cu, 2.4 Å into the amorphous SiO₂ from interface 3, the second interface of SiO₂ with HfO₂ (started beside O236)", "HSE06": 1.2, "HISS": 0.9, "r²SCAN": 1.84}, {"member": "interstitial H, 1.5 Å into the amorphous SiO₂ from interface 3, the second interface of SiO₂ with HfO₂ (started beside O236)", "HSE06": -0.29, "HISS": -0.48, "r²SCAN": 0.07}, {"member": "interstitial K, 3.2 Å into the amorphous SiO₂ from interface 4, the lower (001) face of Si under SiO₂ (started beside O236)", "HSE06": -2.82, "HISS": -3.11, "r²SCAN": -2.79}, {"member": "interstitial Li, 2.3 Å into the amorphous SiO₂ from interface 3, the second interface of SiO₂ with HfO₂ (started beside O236)", "HSE06": -2.18, "HISS": -2.45, "r²SCAN": -1.99}, {"member": "interstitial Na, 2.8 Å into the amorphous SiO₂ from interface 3, the second interface of SiO₂ with HfO₂ (started beside O236)", "HSE06": -2.22, "HISS": -2.51, "r²SCAN": -2.13}], "agreement": {"margin": 0.05, "all methods": {"on_each_member's_sign": {"agree": 6, "disagree": 2}, "on_each_pair's_order": {"agree": 27, "disagree": 0, "too_close_to_tell": 1}}, "HISS against HSE06": {"on_each_member's_sign": {"agree": 7, "disagree": 0, "too_close_to_tell": 1}, "on_each_pair's_order": {"agree": 27, "disagree": 0, "too_close_to_tell": 1}, "mean_difference": -0.217, "mean_absolute_difference_as_percent_of_the_mean_size": 13.3, "mean_absolute_difference_in_changes_between_members_as_percent_of_their_mean_size": 3.7}, "r²SCAN against HSE06": {"on_each_member's_sign": {"agree": 6, "disagree": 1, "too_close_to_tell": 1}, "on_each_pair's_order": {"agree": 27, "disagree": 0, "too_close_to_tell": 1}, "mean_difference": 0.239, "mean_absolute_difference_as_percent_of_the_mean_size": 16.8, "mean_absolute_difference_in_changes_between_members_as_percent_of_their_mean_size": 12.1}}}, {"quantity": "the formation energy of charge +2, in eV, with atoms exchanged with their elements and the Fermi level at the valence edge of Si", "methods_and_checks": ["Plane-wave PAW DFT, with waves that fade out about a cutoff of 510 eV and end at 561, the one k-point (¼, ¼, ¼) and 0.01 eV of Gaussian smearing. The meta-GGA r²SCAN and the screened hybrid HSE06 each relaxed all the atoms, at a fixed lattice. Each cell is a periodic stack of 200 to 350 atoms or so, and a charge's images are corrected for in a model of layered dielectrics. Each charge has the lowest form that a search found near that site with the charge kept at the defect. Where a level lies outside the stack's gap, one of its charges is only metastable, and may lie several eV over a form that gives its carrier to the bands. A layer's band edges are calculated apart, in the same functional on a k-mesh, and lined up by the potential at its inner atoms. They are the bulk material's, and lack a thin layer's confinement, though a monolayer's are those of the lone sheet. A crystal's have r²SCAN's shift from spin–orbit coupling, which nothing else has, and a glass's lie in the tails of its bands. Against 10 measured levels of dangling bonds at Si and SiC under SiO₂, HSE06 was 0.58 eV off on average (28% of the gap). That failed our check, as it did no better between like cases than predicting no change. On Si its +1/0 levels were on average 0.31 eV too low (28%), and its 0/−1 levels 0.13 eV too high (12%). On SiC those of a C adatom over a second-layer C, which may not be the measured centre, were 2.01 eV too high (62%). Against 46 measured levels of main-group defects in bulk crystals, placed in the middle of such stacks' channels, HSE06 gave a value for 43, and was 0.13 eV off on average (7% of the gap). That missed our marks, but beat predicting no change between like cases. Against 24 measured levels of transition metals placed likewise, HSE06 was 0.18 eV off on average (13% of the gap). That passed our check. Against 9 measured levels in insulators, which are less surely assigned, HSE06 gave a value for 7, and was 0.54 eV off on average (8% of the insulator's calculated gap), mostly too low. That missed our marks, but beat predicting no change between like cases. Against 36 measured valence offsets at insulators, HSE06 was 0.73 eV off on average (36% of their size), mostly too low. That missed our marks, but beat predicting no change between like cases. HSE06's isotropic hyperfine couplings were a median of 22% from 9 measured ones. That missed our marks, but beat predicting no change between like cases. On HfO₂/SiO₂ on Si(001) (model 2): The disorder of so small a cell leaves a built-in field of about 0.6 V/nm in the film, in HSE06, which shifts its levels with depth."], "members": [{"member": "interstitial B, 1.9 Å into the amorphous SiO₂ from interface 3, the second interface of SiO₂ with HfO₂ (started beside O236)", "note": "In HSE06 the search found a lower electronic state for charge −1, whose energy is given without a relaxation of its own. In r²SCAN the search found a lower electronic state for charge −1, whose energy is given without a relaxation of its own. In HSE06 these atoms have left their sites in the clean stack, by up to 2.1 Å: in charge +3, Si130; in charge +1, Si130 and O189. The energies and levels of such a charge include that rearrangement. In charge −1 the atoms ended in different forms in HSE06 and r²SCAN, so part of their difference is one of structure. In HSE06's charge +1 the added atom has pushed one of the stack's own over 2 Å away. The place given is the added atom's, and the trap may lie several Å from it. In HSE06 a small part of charge −1 lies in the stack's own bands. A cell of twice the area moves HSE06's energy of charge +3 by +0.35 eV, +2 by +0.17 eV and +1 by +0.49 eV, so the values aren't converged to better than that. In HSE06 charge −1 has a partly filled orbital.", "HSE06": 1.72, "HISS": 1.34, "r²SCAN": 2.21}, {"member": "interstitial C, 1.0 Å into the amorphous SiO₂ from interface 3, the second interface of SiO₂ with HfO₂ (started beside O236)", "note": "In HSE06 these atoms have left their sites in the clean stack, by up to 1.6 Å: in charge +2, +1, 0 and −1, O236. The energies and levels of such a charge include that rearrangement. A cell of twice the area moves HSE06's energy of charge +2 by +0.26 eV and +1 by +0.21 eV, so the values aren't converged to better than that.", "HSE06": 2.77, "HISS": 2.59, "r²SCAN": 3.43}], "agreement": {"margin": 0.05, "all methods": {"on_each_member's_sign": {"agree": 2, "disagree": 0}, "on_each_pair's_order": {"agree": 1, "disagree": 0}}, "HISS against HSE06": {"on_each_member's_sign": {"agree": 2, "disagree": 0}, "on_each_pair's_order": {"agree": 1, "disagree": 0}, "mean_difference": -0.28, "mean_absolute_difference_as_percent_of_the_mean_size": 12.5, "mean_absolute_difference_in_changes_between_members_as_percent_of_their_mean_size": 19.0}, "r²SCAN against HSE06": {"on_each_member's_sign": {"agree": 2, "disagree": 0}, "on_each_pair's_order": {"agree": 1, "disagree": 0}, "mean_difference": 0.575, "mean_absolute_difference_as_percent_of_the_mean_size": 25.6, "mean_absolute_difference_in_changes_between_members_as_percent_of_their_mean_size": 16.2}}}, {"quantity": "the level +1/0, in eV over the valence edge of Si", "methods_and_checks": ["Plane-wave PAW DFT, with waves that fade out about a cutoff of 510 eV and end at 561, the one k-point (¼, ¼, ¼) and 0.01 eV of Gaussian smearing. The meta-GGA r²SCAN and the screened hybrid HSE06 each relaxed all the atoms, at a fixed lattice. Each cell is a periodic stack of 200 to 350 atoms or so, and a charge's images are corrected for in a model of layered dielectrics. Each charge has the lowest form that a search found near that site with the charge kept at the defect. Where a level lies outside the stack's gap, one of its charges is only metastable, and may lie several eV over a form that gives its carrier to the bands. A layer's band edges are calculated apart, in the same functional on a k-mesh, and lined up by the potential at its inner atoms. They are the bulk material's, and lack a thin layer's confinement, though a monolayer's are those of the lone sheet. A crystal's have r²SCAN's shift from spin–orbit coupling, which nothing else has, and a glass's lie in the tails of its bands. Against 10 measured levels of dangling bonds at Si and SiC under SiO₂, HSE06 was 0.58 eV off on average (28% of the gap). That failed our check, as it did no better between like cases than predicting no change. On Si its +1/0 levels were on average 0.31 eV too low (28%), and its 0/−1 levels 0.13 eV too high (12%). On SiC those of a C adatom over a second-layer C, which may not be the measured centre, were 2.01 eV too high (62%). Against 46 measured levels of main-group defects in bulk crystals, placed in the middle of such stacks' channels, HSE06 gave a value for 43, and was 0.13 eV off on average (7% of the gap). That missed our marks, but beat predicting no change between like cases. Against 24 measured levels of transition metals placed likewise, HSE06 was 0.18 eV off on average (13% of the gap). That passed our check. Against 9 measured levels in insulators, which are less surely assigned, HSE06 gave a value for 7, and was 0.54 eV off on average (8% of the insulator's calculated gap), mostly too low. That missed our marks, but beat predicting no change between like cases. Against 36 measured valence offsets at insulators, HSE06 was 0.73 eV off on average (36% of their size), mostly too low. That missed our marks, but beat predicting no change between like cases. HSE06's isotropic hyperfine couplings were a median of 22% from 9 measured ones. That missed our marks, but beat predicting no change between like cases. On HfO₂/SiO₂ on Si(001) (model 2): The disorder of so small a cell leaves a built-in field of about 0.6 V/nm in the film, in HSE06, which shifts its levels with depth."], "members": [{"member": "interstitial B, in charge +1, 1.3 Å into the amorphous SiO₂ from interface 3, the second interface of SiO₂ with HfO₂; in charge 0, 0.0 Å into the amorphous SiO₂ from interface 3, the second interface of SiO₂ with HfO₂ (started beside O236)", "note": "In HSE06 these two charges are never the lowest together. In HSE06 the search found a lower electronic state for charge −1, whose energy is given without a relaxation of its own. In r²SCAN the search found a lower electronic state for charge −1, whose energy is given without a relaxation of its own. In HSE06 these atoms have left their sites in the clean stack, by up to 2.1 Å: in charge +3, Si130; in charge +1, Si130 and O189. The energies and levels of such a charge include that rearrangement. In charge −1 the atoms ended in different forms in HSE06 and r²SCAN, so part of their difference is one of structure. In HSE06's charge +1 the added atom has pushed one of the stack's own over 2 Å away. The place given is the added atom's, and the trap may lie several Å from it. In HSE06 a small part of charge −1 lies in the stack's own bands. A cell of twice the area moves HSE06's energy of charge +3 by +0.35 eV, +2 by +0.17 eV and +1 by +0.49 eV, so the values aren't converged to better than that. In HSE06 charge −1 has a partly filled orbital.", "HSE06": 3.39, "HISS": 3.54, "TASK": 2.68, "r²SCAN": 2.89}, {"member": "interstitial C, in charge +1, 0.9 Å into the amorphous SiO₂ from interface 3, the second interface of SiO₂ with HfO₂; in charge 0, 0.1 Å into the amorphous SiO₂ from interface 3, the second interface of SiO₂ with HfO₂ (started beside O236)", "note": "In HSE06 these two charges are never the lowest together. In HSE06 these atoms have left their sites in the clean stack, by up to 1.6 Å: in charge +2, +1, 0 and −1, O236. The energies and levels of such a charge include that rearrangement. A cell of twice the area moves HSE06's energy of charge +2 by +0.26 eV and +1 by +0.21 eV, so the values aren't converged to better than that.", "HSE06": 0.54, "HISS": 0.73, "TASK": -0.22, "r²SCAN": 0.19}, {"member": "interstitial Cl, in charge +1, 1.7 Å into the amorphous SiO₂ from interface 4, the lower (001) face of Si under SiO₂; in charge 0, 1.7 Å into the amorphous SiO₂ from interface 4, the lower (001) face of Si under SiO₂ (started beside O236)", "note": "In HSE06's charge +1 and 0 the defect's rebonding has left Si12 short of a bond, about 5 Å away and 1.9 Å into the Si from interface 4, the lower (001) face of Si under SiO₂. In charge 0 an unpaired electron is centred there. A carrier on such an atom counts as staying at the defect, but the place given and the model of the images don't follow it there. A cell of twice the area moves HSE06's energy of charge +1 by +0.22 eV, so the values aren't converged to better than that.", "HSE06": 0.26, "HISS": 0.33, "TASK": 0.11, "r²SCAN": 0.09}, {"member": "interstitial H, in charge +1, 1.5 Å into the amorphous SiO₂ from interface 3, the second interface of SiO₂ with HfO₂; in charge 0, 0.6 Å into the Si from interface 4, the lower (001) face of Si under SiO₂ (started beside O236)", "note": "In HSE06 these two charges are never the lowest together.", "HSE06": 1.83, "HISS": 2.1, "TASK": 1.43, "r²SCAN": 1.36}], "agreement": {"margin": 0.05, "HISS against HSE06": {"on_each_member's_sign": {"agree": 4, "disagree": 0}, "on_each_pair's_order": {"agree": 6, "disagree": 0}, "mean_difference": 0.17, "mean_absolute_difference_as_percent_of_the_mean_size": 11.3, "mean_absolute_difference_in_changes_between_members_as_percent_of_their_mean_size": 6.0}, "TASK against HSE06": {"on_each_member's_sign": {"agree": 3, "disagree": 1}, "on_each_pair's_order": {"agree": 5, "disagree": 1}, "mean_difference": -0.505, "mean_absolute_difference_as_percent_of_the_mean_size": 33.6, "mean_absolute_difference_in_changes_between_members_as_percent_of_their_mean_size": 20.0}, "r²SCAN against HSE06": {"on_each_member's_sign": {"agree": 4, "disagree": 0}, "on_each_pair's_order": {"agree": 6, "disagree": 0}, "mean_difference": -0.372, "mean_absolute_difference_as_percent_of_the_mean_size": 24.8, "mean_absolute_difference_in_changes_between_members_as_percent_of_their_mean_size": 10.4}}}, {"quantity": "the level +1/−1, in eV over the valence edge of Si", "methods_and_checks": ["Plane-wave PAW DFT, with waves that fade out about a cutoff of 510 eV and end at 561, the one k-point (¼, ¼, ¼) and 0.01 eV of Gaussian smearing. The meta-GGA r²SCAN and the screened hybrid HSE06 each relaxed all the atoms, at a fixed lattice. Each cell is a periodic stack of 200 to 350 atoms or so, and a charge's images are corrected for in a model of layered dielectrics. Each charge has the lowest form that a search found near that site with the charge kept at the defect. Where a level lies outside the stack's gap, one of its charges is only metastable, and may lie several eV over a form that gives its carrier to the bands. A layer's band edges are calculated apart, in the same functional on a k-mesh, and lined up by the potential at its inner atoms. They are the bulk material's, and lack a thin layer's confinement, though a monolayer's are those of the lone sheet. A crystal's have r²SCAN's shift from spin–orbit coupling, which nothing else has, and a glass's lie in the tails of its bands. Against 10 measured levels of dangling bonds at Si and SiC under SiO₂, HSE06 was 0.58 eV off on average (28% of the gap). That failed our check, as it did no better between like cases than predicting no change. On Si its +1/0 levels were on average 0.31 eV too low (28%), and its 0/−1 levels 0.13 eV too high (12%). On SiC those of a C adatom over a second-layer C, which may not be the measured centre, were 2.01 eV too high (62%). Against 46 measured levels of main-group defects in bulk crystals, placed in the middle of such stacks' channels, HSE06 gave a value for 43, and was 0.13 eV off on average (7% of the gap). That missed our marks, but beat predicting no change between like cases. Against 24 measured levels of transition metals placed likewise, HSE06 was 0.18 eV off on average (13% of the gap). That passed our check. Against 9 measured levels in insulators, which are less surely assigned, HSE06 gave a value for 7, and was 0.54 eV off on average (8% of the insulator's calculated gap), mostly too low. That missed our marks, but beat predicting no change between like cases. Against 36 measured valence offsets at insulators, HSE06 was 0.73 eV off on average (36% of their size), mostly too low. That missed our marks, but beat predicting no change between like cases. HSE06's isotropic hyperfine couplings were a median of 22% from 9 measured ones. That missed our marks, but beat predicting no change between like cases. On HfO₂/SiO₂ on Si(001) (model 2): The disorder of so small a cell leaves a built-in field of about 0.6 V/nm in the film, in HSE06, which shifts its levels with depth."], "members": [{"member": "interstitial B, in charge +1, 1.3 Å into the amorphous SiO₂ from interface 3, the second interface of SiO₂ with HfO₂; in charge −1, 0.0 Å into the amorphous HfO₂ from interface 3, the second interface of SiO₂ with HfO₂ (started beside O236)", "note": "In HSE06 the search found a lower electronic state for charge −1, whose energy is given without a relaxation of its own. In r²SCAN the search found a lower electronic state for charge −1, whose energy is given without a relaxation of its own. In HSE06 these atoms have left their sites in the clean stack, by up to 2.1 Å: in charge +3, Si130; in charge +1, Si130 and O189. The energies and levels of such a charge include that rearrangement. In charge −1 the atoms ended in different forms in HSE06 and r²SCAN, so part of their difference is one of structure. In HSE06's charge +1 the added atom has pushed one of the stack's own over 2 Å away. The place given is the added atom's, and the trap may lie several Å from it. In HSE06 a small part of charge −1 lies in the stack's own bands. A cell of twice the area moves HSE06's energy of charge +3 by +0.35 eV, +2 by +0.17 eV and +1 by +0.49 eV, so the values aren't converged to better than that. In HSE06 charge −1 has a partly filled orbital.", "HSE06": 2.47, "HISS": 2.7, "TASK": 1.97, "r²SCAN": 2.19}, {"member": "interstitial H, in charge +1, 1.5 Å into the amorphous SiO₂ from interface 3, the second interface of SiO₂ with HfO₂; in charge −1, 0.9 Å into the amorphous SiO₂ from interface 3, the second interface of SiO₂ with HfO₂ (started beside O236)", "HSE06": 1.02, "HISS": 1.25, "TASK": 0.58, "r²SCAN": 0.65}], "agreement": {"margin": 0.05, "HISS against HSE06": {"on_each_member's_sign": {"agree": 2, "disagree": 0}, "on_each_pair's_order": {"agree": 1, "disagree": 0}, "mean_difference": 0.23, "mean_absolute_difference_as_percent_of_the_mean_size": 13.2, "mean_absolute_difference_in_changes_between_members_as_percent_of_their_mean_size": 0.0}, "TASK against HSE06": {"on_each_member's_sign": {"agree": 2, "disagree": 0}, "on_each_pair's_order": {"agree": 1, "disagree": 0}, "mean_difference": -0.47, "mean_absolute_difference_as_percent_of_the_mean_size": 26.9, "mean_absolute_difference_in_changes_between_members_as_percent_of_their_mean_size": 4.1}, "r²SCAN against HSE06": {"on_each_member's_sign": {"agree": 2, "disagree": 0}, "on_each_pair's_order": {"agree": 1, "disagree": 0}, "mean_difference": -0.325, "mean_absolute_difference_as_percent_of_the_mean_size": 18.6, "mean_absolute_difference_in_changes_between_members_as_percent_of_their_mean_size": 6.2}}}, {"quantity": "the level +2/+1, in eV over the valence edge of Si", "methods_and_checks": ["Plane-wave PAW DFT, with waves that fade out about a cutoff of 510 eV and end at 561, the one k-point (¼, ¼, ¼) and 0.01 eV of Gaussian smearing. The meta-GGA r²SCAN and the screened hybrid HSE06 each relaxed all the atoms, at a fixed lattice. Each cell is a periodic stack of 200 to 350 atoms or so, and a charge's images are corrected for in a model of layered dielectrics. Each charge has the lowest form that a search found near that site with the charge kept at the defect. Where a level lies outside the stack's gap, one of its charges is only metastable, and may lie several eV over a form that gives its carrier to the bands. A layer's band edges are calculated apart, in the same functional on a k-mesh, and lined up by the potential at its inner atoms. They are the bulk material's, and lack a thin layer's confinement, though a monolayer's are those of the lone sheet. A crystal's have r²SCAN's shift from spin–orbit coupling, which nothing else has, and a glass's lie in the tails of its bands. Against 10 measured levels of dangling bonds at Si and SiC under SiO₂, HSE06 was 0.58 eV off on average (28% of the gap). That failed our check, as it did no better between like cases than predicting no change. On Si its +1/0 levels were on average 0.31 eV too low (28%), and its 0/−1 levels 0.13 eV too high (12%). On SiC those of a C adatom over a second-layer C, which may not be the measured centre, were 2.01 eV too high (62%). Against 46 measured levels of main-group defects in bulk crystals, placed in the middle of such stacks' channels, HSE06 gave a value for 43, and was 0.13 eV off on average (7% of the gap). That missed our marks, but beat predicting no change between like cases. Against 24 measured levels of transition metals placed likewise, HSE06 was 0.18 eV off on average (13% of the gap). That passed our check. Against 9 measured levels in insulators, which are less surely assigned, HSE06 gave a value for 7, and was 0.54 eV off on average (8% of the insulator's calculated gap), mostly too low. That missed our marks, but beat predicting no change between like cases. Against 36 measured valence offsets at insulators, HSE06 was 0.73 eV off on average (36% of their size), mostly too low. That missed our marks, but beat predicting no change between like cases. HSE06's isotropic hyperfine couplings were a median of 22% from 9 measured ones. That missed our marks, but beat predicting no change between like cases. On HfO₂/SiO₂ on Si(001) (model 2): The disorder of so small a cell leaves a built-in field of about 0.6 V/nm in the film, in HSE06, which shifts its levels with depth."], "members": [{"member": "interstitial B, in charge +2, 1.9 Å into the amorphous SiO₂ from interface 3, the second interface of SiO₂ with HfO₂; in charge +1, 1.3 Å into the amorphous SiO₂ from interface 3, the second interface of SiO₂ with HfO₂ (started beside O236)", "note": "In HSE06 these two charges are never the lowest together. In HSE06 the search found a lower electronic state for charge −1, whose energy is given without a relaxation of its own. In r²SCAN the search found a lower electronic state for charge −1, whose energy is given without a relaxation of its own. In HSE06 these atoms have left their sites in the clean stack, by up to 2.1 Å: in charge +3, Si130; in charge +1, Si130 and O189. The energies and levels of such a charge include that rearrangement. In charge −1 the atoms ended in different forms in HSE06 and r²SCAN, so part of their difference is one of structure. In HSE06's charge +1 the added atom has pushed one of the stack's own over 2 Å away. The place given is the added atom's, and the trap may lie several Å from it. In HSE06 a small part of charge −1 lies in the stack's own bands. A cell of twice the area moves HSE06's energy of charge +3 by +0.35 eV, +2 by +0.17 eV and +1 by +0.49 eV, so the values aren't converged to better than that. In HSE06 charge −1 has a partly filled orbital.", "HSE06": -1.71, "HISS": -1.47, "TASK": -1.4, "r²SCAN": -1.82}, {"member": "interstitial C, in charge +2, 1.0 Å into the amorphous SiO₂ from interface 3, the second interface of SiO₂ with HfO₂; in charge +1, 0.9 Å into the amorphous SiO₂ from interface 3, the second interface of SiO₂ with HfO₂ (started beside O236)", "note": "In HSE06 these two charges are never the lowest together. In HSE06 these atoms have left their sites in the clean stack, by up to 1.6 Å: in charge +2, +1, 0 and −1, O236. The energies and levels of such a charge include that rearrangement. A cell of twice the area moves HSE06's energy of charge +2 by +0.26 eV and +1 by +0.21 eV, so the values aren't converged to better than that.", "HSE06": 0.68, "HISS": 0.73, "TASK": 0.49, "r²SCAN": 0.37}], "agreement": {"margin": 0.05, "HISS against HSE06": {"on_each_member's_sign": {"agree": 2, "disagree": 0}, "on_each_pair's_order": {"agree": 1, "disagree": 0}, "mean_difference": 0.145, "mean_absolute_difference_as_percent_of_the_mean_size": 12.1, "mean_absolute_difference_in_changes_between_members_as_percent_of_their_mean_size": 7.9}, "TASK against HSE06": {"on_each_member's_sign": {"agree": 2, "disagree": 0}, "on_each_pair's_order": {"agree": 1, "disagree": 0}, "mean_difference": 0.06, "mean_absolute_difference_as_percent_of_the_mean_size": 20.9, "mean_absolute_difference_in_changes_between_members_as_percent_of_their_mean_size": 20.9}, "r²SCAN against HSE06": {"on_each_member's_sign": {"agree": 2, "disagree": 0}, "on_each_pair's_order": {"agree": 1, "disagree": 0}, "mean_difference": -0.21, "mean_absolute_difference_as_percent_of_the_mean_size": 17.6, "mean_absolute_difference_in_changes_between_members_as_percent_of_their_mean_size": 8.4}}}, {"quantity": "the level 0/−1, in eV over the valence edge of Si", "methods_and_checks": ["Plane-wave PAW DFT, with waves that fade out about a cutoff of 510 eV and end at 561, the one k-point (¼, ¼, ¼) and 0.01 eV of Gaussian smearing. The meta-GGA r²SCAN and the screened hybrid HSE06 each relaxed all the atoms, at a fixed lattice. Each cell is a periodic stack of 200 to 350 atoms or so, and a charge's images are corrected for in a model of layered dielectrics. Each charge has the lowest form that a search found near that site with the charge kept at the defect. Where a level lies outside the stack's gap, one of its charges is only metastable, and may lie several eV over a form that gives its carrier to the bands. A layer's band edges are calculated apart, in the same functional on a k-mesh, and lined up by the potential at its inner atoms. They are the bulk material's, and lack a thin layer's confinement, though a monolayer's are those of the lone sheet. A crystal's have r²SCAN's shift from spin–orbit coupling, which nothing else has, and a glass's lie in the tails of its bands. Against 10 measured levels of dangling bonds at Si and SiC under SiO₂, HSE06 was 0.58 eV off on average (28% of the gap). That failed our check, as it did no better between like cases than predicting no change. On Si its +1/0 levels were on average 0.31 eV too low (28%), and its 0/−1 levels 0.13 eV too high (12%). On SiC those of a C adatom over a second-layer C, which may not be the measured centre, were 2.01 eV too high (62%). Against 46 measured levels of main-group defects in bulk crystals, placed in the middle of such stacks' channels, HSE06 gave a value for 43, and was 0.13 eV off on average (7% of the gap). That missed our marks, but beat predicting no change between like cases. Against 24 measured levels of transition metals placed likewise, HSE06 was 0.18 eV off on average (13% of the gap). That passed our check. Against 9 measured levels in insulators, which are less surely assigned, HSE06 gave a value for 7, and was 0.54 eV off on average (8% of the insulator's calculated gap), mostly too low. That missed our marks, but beat predicting no change between like cases. Against 36 measured valence offsets at insulators, HSE06 was 0.73 eV off on average (36% of their size), mostly too low. That missed our marks, but beat predicting no change between like cases. HSE06's isotropic hyperfine couplings were a median of 22% from 9 measured ones. That missed our marks, but beat predicting no change between like cases. On HfO₂/SiO₂ on Si(001) (model 2): The disorder of so small a cell leaves a built-in field of about 0.6 V/nm in the film, in HSE06, which shifts its levels with depth."], "members": [{"member": "interstitial B, in charge 0, 0.0 Å into the amorphous SiO₂ from interface 3, the second interface of SiO₂ with HfO₂; in charge −1, 0.0 Å into the amorphous HfO₂ from interface 3, the second interface of SiO₂ with HfO₂ (started beside O236)", "note": "In HSE06 these two charges are never the lowest together. In HSE06 the search found a lower electronic state for charge −1, whose energy is given without a relaxation of its own. In r²SCAN the search found a lower electronic state for charge −1, whose energy is given without a relaxation of its own. In HSE06 these atoms have left their sites in the clean stack, by up to 2.1 Å: in charge +3, Si130; in charge +1, Si130 and O189. The energies and levels of such a charge include that rearrangement. In charge −1 the atoms ended in different forms in HSE06 and r²SCAN, so part of their difference is one of structure. In HSE06's charge +1 the added atom has pushed one of the stack's own over 2 Å away. The place given is the added atom's, and the trap may lie several Å from it. In HSE06 a small part of charge −1 lies in the stack's own bands. A cell of twice the area moves HSE06's energy of charge +3 by +0.35 eV, +2 by +0.17 eV and +1 by +0.49 eV, so the values aren't converged to better than that. In HSE06 charge −1 has a partly filled orbital.", "HSE06": 1.55, "HISS": 1.86, "TASK": 1.26, "r²SCAN": 1.48}, {"member": "interstitial C, in charge 0, 0.1 Å into the amorphous SiO₂ from interface 3, the second interface of SiO₂ with HfO₂; in charge −1, 0.0 Å into the amorphous SiO₂ from interface 3, the second interface of SiO₂ with HfO₂ (started beside O236)", "note": "In HSE06 these atoms have left their sites in the clean stack, by up to 1.6 Å: in charge +2, +1, 0 and −1, O236. The energies and levels of such a charge include that rearrangement. A cell of twice the area moves HSE06's energy of charge +2 by +0.26 eV and +1 by +0.21 eV, so the values aren't converged to better than that.", "HSE06": 1.13, "HISS": 1.32, "TASK": 0.77, "r²SCAN": 0.77}, {"member": "interstitial Cl, in charge 0, 1.7 Å into the amorphous SiO₂ from interface 4, the lower (001) face of Si under SiO₂; in charge −1, 1.5 Å into the amorphous SiO₂ from interface 3, the second interface of SiO₂ with HfO₂ (started beside O236)", "note": "In HSE06's charge +1 and 0 the defect's rebonding has left Si12 short of a bond, about 5 Å away and 1.9 Å into the Si from interface 4, the lower (001) face of Si under SiO₂. In charge 0 an unpaired electron is centred there. A carrier on such an atom counts as staying at the defect, but the place given and the model of the images don't follow it there. A cell of twice the area moves HSE06's energy of charge +1 by +0.22 eV, so the values aren't converged to better than that.", "HSE06": 0.8, "HISS": 0.96, "TASK": 0.85, "r²SCAN": 0.43}, {"member": "interstitial H, in charge 0, 0.6 Å into the Si from interface 4, the lower (001) face of Si under SiO₂; in charge −1, 0.9 Å into the amorphous SiO₂ from interface 3, the second interface of SiO₂ with HfO₂ (started beside O236)", "note": "In HSE06 these two charges are never the lowest together.", "HSE06": 0.22, "HISS": 0.4, "TASK": -0.27, "r²SCAN": -0.05}, {"member": "interstitial N, in charge 0, 0.3 Å into the amorphous SiO₂ from interface 3, the second interface of SiO₂ with HfO₂; in charge −1, 1.6 Å into the amorphous SiO₂ from interface 3, the second interface of SiO₂ with HfO₂ (started beside O236)", "HSE06": -0.13, "HISS": 0.08, "TASK": -0.62, "r²SCAN": -0.39}], "agreement": {"margin": 0.05, "HISS against HSE06": {"on_each_member's_sign": {"agree": 4, "disagree": 1}, "on_each_pair's_order": {"agree": 10, "disagree": 0}, "mean_difference": 0.21, "mean_absolute_difference_as_percent_of_the_mean_size": 27.4, "mean_absolute_difference_in_changes_between_members_as_percent_of_their_mean_size": 7.7}, "TASK against HSE06": {"on_each_member's_sign": {"agree": 4, "disagree": 1}, "on_each_pair's_order": {"agree": 9, "disagree": 1}, "mean_difference": -0.316, "mean_absolute_difference_as_percent_of_the_mean_size": 43.9, "mean_absolute_difference_in_changes_between_members_as_percent_of_their_mean_size": 30.0}, "r²SCAN against HSE06": {"on_each_member's_sign": {"agree": 4, "disagree": 0, "too_close_to_tell": 1}, "on_each_pair's_order": {"agree": 10, "disagree": 0}, "mean_difference": -0.266, "mean_absolute_difference_as_percent_of_the_mean_size": 34.7, "mean_absolute_difference_in_changes_between_members_as_percent_of_their_mean_size": 16.4}}}]}